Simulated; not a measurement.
{"formula": "C10H12CuN8S2", "space_group": "P2_1/c", "property": "electric field gradients and quadrupole couplings", "method": {"name": "r²SCAN+rVV10", "program": "dft", "known_error": "In our tests on 74 crystals, none a known magnet or with a U, 83 quadrupole couplings lay typically 10% from the measured ones, but small ones can be far off, and in four salts with nearly degenerate d orbitals Fe's Mössbauer splittings were mostly 1.6 to 3 times too large."}, "notes": ["The gradients are for atoms at rest. Vzz is the tensor's principal value of largest size. A coupling is the size of eQVzz/h, for the isotope's tabulated quadrupole moment Q (Stone, IAEA, INDC(NDS)-0833, 2021). A site's number counts its element's sites in the structure's order.", "The gradients are those of the magnetic state, whose order, uneven filling of the orbitals or slight distortion can give a site a gradient or an asymmetry that the structure's symmetry forbids. Where it makes a site's atoms differ, the largest is given. An NQR line leaves out the hyperfine field of that order, which would split it.", "Our tests had no ²H, and no ¹⁴N in a molecule. Where water or a CH₃, NH₃ or NH₄ group turns, a measured coupling is an average, and can be far smaller.", "The remaining notes are on the crystal's structure and ground state.", "Without a U, the gap in r²SCAN+rVV10 of a compound with moments on an open d shell can be several times too narrow.", "r²SCAN+rVV10 can choose the wrong magnetic order, or give one to a crystal that really has none."], "caution": "Some of these results are doubtful; see the notes after them.", "structure": {"cell": {"a": 9.617, "b": 8.47, "c": 9.047, "beta": 108.9}, "sites": [["Cu", "2a", 0, 0, 0], ["C", "4e", 0.0614, 0.1253, 0.7157], ["C", "4e", 0.2327, 0.7462, 0.5978], ["C", "4e", 0.3057, 0.557, 0.4876], ["C", "4e", 0.4485, 0.0339, 0.424], ["C", "4e", 0.4698, 0.6003, 0.18], ["N", "4e", -0.0054, 0.0737, 0.7934], ["N", "4e", 0.1884, 0.6096, 0.525], ["N", "4e", 0.3708, 0.7278, 0.1033], ["N", "4e", 0.4197, 0.6526, 0.5339], ["H", "4e", 0.1681, 0.6756, 0.1437], ["H", "4e", 0.3082, 0.0526, 0.9278], ["H", "4e", 0.3739, 0.5574, 0.857], ["H", "4e", 0.3784, 0.1255, 0.4476], ["H", "4e", 0.4017, 0.5107, 0.2096], ["H", "4e", 0.4537, 0.1478, 0.2121], ["S", "4e", 0.1518, 0.1928, 0.6066]], "relaxed_in": "r²SCAN+rVV10", "starting_structure": "a measured one from the Crystallography Open Database"}, "values": {"sites": {"Cu": {"Vzz_1e21_V_per_m2": -9.1, "asymmetry": 0.15, "Vzz_axis": "at 88° to its shortest bond (to N)", "isotope": "63Cu", "quadrupole_coupling_size_MHz": 48.4, "highest_NQR_line_MHz": 24.3}, "C1": {"Vzz_1e21_V_per_m2": -3.31, "asymmetry": 0.13}, "C2": {"Vzz_1e21_V_per_m2": -2.23, "asymmetry": 0.29}, "C3": {"Vzz_1e21_V_per_m2": -2.3, "asymmetry": 0.45}, "C4": {"Vzz_1e21_V_per_m2": 0.83, "asymmetry": 0.84}, "C5": {"Vzz_1e21_V_per_m2": 3.94, "asymmetry": 0.14}, "N1": {"Vzz_1e21_V_per_m2": -2.55, "asymmetry": 0.23, "isotope": "14N", "quadrupole_coupling_size_MHz": 1.26, "highest_NQR_line_MHz": 1.02}, "N2": {"Vzz_1e21_V_per_m2": -4.43, "asymmetry": 0.6, "isotope": "14N", "quadrupole_coupling_size_MHz": 2.19, "highest_NQR_line_MHz": 1.97}, "N3": {"Vzz_1e21_V_per_m2": -5.31, "asymmetry": 0.77, "isotope": "14N", "quadrupole_coupling_size_MHz": 2.62, "highest_NQR_line_MHz": 2.47}, "N4": {"Vzz_1e21_V_per_m2": -8.91, "asymmetry": 0.77, "isotope": "14N", "quadrupole_coupling_size_MHz": 4.4, "highest_NQR_line_MHz": 4.15}, "H1": {"Vzz_1e21_V_per_m2": 2.84, "asymmetry": 0.08, "isotope": "2H", "quadrupole_coupling_size_MHz": 0.196, "highest_NQR_line_MHz": 0.151}, "H2": {"Vzz_1e21_V_per_m2": 2.85, "asymmetry": 0.07, "isotope": "2H", "quadrupole_coupling_size_MHz": 0.197, "highest_NQR_line_MHz": 0.151}, "H3": {"Vzz_1e21_V_per_m2": 2.74, "asymmetry": 0.05, "isotope": "2H", "quadrupole_coupling_size_MHz": 0.189, "highest_NQR_line_MHz": 0.144}, "H4": {"Vzz_1e21_V_per_m2": 2.73, "asymmetry": 0.04, "isotope": "2H", "quadrupole_coupling_size_MHz": 0.189, "highest_NQR_line_MHz": 0.144}, "H5": {"Vzz_1e21_V_per_m2": 2.64, "asymmetry": 0.08, "isotope": "2H", "quadrupole_coupling_size_MHz": 0.183, "highest_NQR_line_MHz": 0.141}, "H6": {"Vzz_1e21_V_per_m2": 2.69, "asymmetry": 0.09, "isotope": "2H", "quadrupole_coupling_size_MHz": 0.186, "highest_NQR_line_MHz": 0.144}, "S": {"Vzz_1e21_V_per_m2": 20.2, "asymmetry": 0.1, "isotope": "33S", "quadrupole_coupling_size_MHz": 33.9, "highest_NQR_line_MHz": 17.0}}}, "ground_state": {"method": "r²SCAN+rVV10", "program": "dft", "energy_above_hull_meV_per_atom": 225, "magnetic_order": "ferromagnetic", "kind_of_order_is_decided_in_this_method": false}, "notes_on_the_results": {"notes": ["Among the atoms of Cu, Vzz lies along 2 different directions.", "By Löwdin's projections, Cu's d orbitals hold 9.29 electrons, and dxy + dx²−y² − (dxz + dyz)/2 − dz² is −0.59, with z along the axis of Vzz. These counts move charge from anions to cations, so they compare only between sites with like neighbours, and to about 0.03 electron. A positive imbalance makes Vzz more positive, but uneven p orbitals, which aren't counted, often outweigh it.", "Where the asymmetry is near 1, Vzz's sign and axis say little.", "The remaining notes are on the crystal's structure and ground state.", "Its volume ends 6% smaller than in the measured structure from which it began. The calculation leaves out thermal and zero-point expansion.", "The magnetic order is undecided, since the lowest states are too close to rank with confidence."]}, "run_times": {"this_property": ["r²SCAN+rVV10 single point with electric field gradients (66 atoms, 64 k-points, spin-polarised): 82 s on 16 vCPUs (AMD EPYC).", "r²SCAN+rVV10 single point (66 atoms, 64 k-points, spin-polarised): 1.7 min on 16 vCPUs (AMD EPYC).", "Together these used 49 vCPU-minutes."]}}